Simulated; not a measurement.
{"formula": "ZnGaON", "space_group": "P3m1", "property": "band gap", "method": {"name": "HSE06, without phonons or spin–orbit coupling, but for the values that name the coupling", "program": "dft", "known_error": "In our tests on 27 semiconductors to which it gave under 1 eV, HSE06 missed the measured gap by 0.2 eV on average."}, "notes": ["The change that spin–orbit coupling makes to the gap is from HSE06 made self-consistent with it."], "structure": {"cell": {"a": 6.453, "c": 10.383}, "sites": [["Zn", "1a", 0, 0, 0], ["Zn", "1b", "1/3", "2/3", 0.2636], ["Zn", "3d", 0.495, 0.505, 0.5203], ["Zn", "3d", 0.8291, 0.1709, 0.7664], ["Ga", "1a", 0, 0, 0.5094], ["Ga", "1b", "1/3", "2/3", 0.7604], ["Ga", "3d", 0.5055, 0.4945, 0.0015], ["Ga", "3d", 0.8358, 0.1642, 0.2509], ["O", "1a", 0, 0, 0.8085], ["O", "1b", "1/3", "2/3", 0.0708], ["O", "3d", 0.5079, 0.4921, 0.3136], ["O", "3d", 0.8398, 0.1602, 0.5585], ["N", "1a", 0, 0, 0.3205], ["N", "1b", "1/3", "2/3", 0.5727], ["N", "3d", 0.4947, 0.5053, 0.8215], ["N", "3d", 0.83, 0.17, 0.0708]], "relaxed_in": "r²SCAN", "starting_structure": "a calculated one from the Open Quantum Materials Database"}, "values": {"band_gap_eV": 0.96, "gap_type": "direct", "valence_top_at": "Γ", "conduction_bottom_at": "Γ", "least_direct_gap_eV": 0.96, "band_gap_with_spin_orbit_eV": 0.95, "least_direct_gap_with_spin_orbit_eV": 0.95}, "ground_state": {"method": "r²SCAN", "program": "dft", "energy_above_hull_meV_per_atom": 93, "band_gap_eV": 0.06, "magnetic_order": "none"}, "notes_on_the_results": {"notes": ["The valence bands are as high at A, to within 0.01 eV.", "The remaining notes are on the crystal's structure and ground state.", "The crystal lies 93 meV per atom above another structure of this formula, one from our own calculations in space group P3m1 too but with its atoms arranged differently."]}, "run_times": {"this_property": ["HSE06 single point with band energies, 2 runs (32 atoms, 75 k-points): 48 s (bands at 1 k-point) and 1.7 min (bands at 4 k-points) on 32 vCPUs.", "HSE06 single point with band energies, 3 runs (32 atoms): from 36 s (18 k-points, bands at 4 k-points) to 86 s (36 k-points, bands at 3 k-points) on 16 vCPUs (AMD EPYC), summing to 2.9 min.", "r²SCAN+SOC single point with band energies (32 atoms, 100 k-points, with a search for the band edges over many further k-points): 41 s on 16 vCPUs (AMD EPYC).", "HSE06 single point (32 atoms, 18 k-points): 35 s on 16 vCPUs (Intel Xeon).", "HSE06+SOC single point with band energies, 2 runs (32 atoms, 36 k-points): 7.1 min (bands at 1 k-point) and 16 min (bands at 3 k-points) on 16 vCPUs.", "Together these used 8.6 vCPU-hours."]}}